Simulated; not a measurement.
{"formula": "Na2Li(NH2)3", "space_group": "P4_2/m", "property": "spin–orbit splittings at the band edges", "method": {"name": "r²SCAN with spin–orbit coupling", "program": "dft", "known_error": "In our tests on 11 semiconductors with no atom heavier than tellurium, r²SCAN's split-off energies were typically 5% under the measured ones (in Carrier and Wei, arXiv:cond-mat/0403409), while its gaps are usually too narrow, and its spin splittings have had only one test against measurement (Sakano et al., arXiv:1205.3005)."}, "notes": ["The bands, and so the gap, were made self-consistent with spin–orbit coupling, with no atom moved.", "The crystal has an inversion, which with time reversal keeps every level twofold, so no band's spins are split.", "The remaining notes are on the crystal's structure and ground state.", "The gap in r²SCAN is typically 20 to 30% too narrow, by our tests."], "values": {"r²SCAN_gap_without_the_coupling_eV": 3.1, "r²SCAN_gap_with_the_coupling_eV": 3.1, "valence_top_at": "M", "conduction_bottom_at": "Γ", "valence_spin_splitting_meV": 0, "valence_spin_splitting_coefficient_α_eV_Å": 0, "conduction_spin_splitting_meV": 0, "conduction_spin_splitting_coefficient_α_eV_Å": 0}, "structure": {"cell": {"a": 6.2, "c": 10.866}, "sites": [["Na", "2a", 0, 0, 0], ["Na", "2f", 0.5, 0.5, 0.25], ["Na", "4i", 0, 0.5, 0.1425], ["Li", "4j", 0.3578, 0.3473, 0], ["N", "4j", 0.2742, 0.6607, 0], ["N", "8k", 0.2015, 0.7236, 0.3389], ["H", "8k", 0.0557, 0.6554, 0.3586], ["H", "8k", 0.1652, 0.1627, 0.2266], ["H", "8k", 0.2432, 0.3082, 0.4263]], "relaxed_in": "r²SCAN", "starting_structure": "a calculated one from the Materials Project"}, "ground_state": {"method": "r²SCAN", "program": "dft", "energy_above_hull_meV_per_atom": 0, "magnetic_order": "none"}, "notes_on_the_results": {"notes": ["Without the coupling, neither edge is a threefold level that lies clear of the other bands, so no split-off energy is given."]}, "run_times": {"this_property": ["r²SCAN+SOC single point with band energies (48 atoms, 36 k-points, with a search for the band edges over many further k-points): 15 s on 16 vCPUs (AMD EPYC)."]}}